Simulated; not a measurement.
{"formula": "MoS2", "space_group": "P6_3/mmc", "property": "point defect", "of": {"defect": "S on Mo's site"}, "method": {"name": "r²SCAN+rVV10 supercell at one k-point, searched from several starting structures in PBEsol, corrected for its size, and set against HSE06's band edges, with the energies of the states that are stable or nearly so from a larger supercell of 114 atoms", "program": "VASP 6.6.1, with our DFT code for the band edges and the permittivity, and pydefect 0.10.1 for the correction", "known_error": "This sort of defect wasn't checked systematically, but donors' levels deeper than 0.1 eV were 0.4 eV from measured ones on average, and anion vacancies' 0.6 eV; formation energies were 0.5 eV off for Schottky and Frenkel pairs, nearly all in halides, and a like calculation of neutral oxygen vacancies was 0.8 eV off; those tests had no larger supercell."}, "notes": ["Charges from +2 to −2 were calculated, in a supercell of 54 atoms whose images lie 9.5 Å apart. There, at one mean-value k-point, away from Γ, VASP relaxed 20 defect structures with PBEsol, and then, with r²SCAN+rVV10, the best at each charge that the defect held. A relaxation stops, often at its first step in the second functional, once it is predicted to gain under 4 meV more in the first or 8 meV in the second, and that gain is counted. One that runs out of steps may have up to 50 meV left. The size correction (after Kumagai and Oba) uses a static permittivity of 5.6 to 14.8 by axis."], "caution": "Some of these results are doubtful; see the notes after them.", "values": {"host_band_gap_eV": 1.44, "stable_charges": [0, -1], "transition_levels": [{"charges": "0/-1", "above_valence_band_eV": 0.81, "below_conduction_band_eV": 0.63}], "formation_energy_with_fermi_level_at_valence_band_top_eV": {"+1": 3.74, "0": 3.44, "-1": 4.24, "-2": 5.68}, "formation_energy_with_fermi_level_in_mid_gap_eV": 3.44, "growth_for_these_energies": {"favours_the_defect": "most", "chemical_potentials_from_elements_at_0_K_eV": {"S": 0.0, "Mo": -2.96}, "in_equilibrium_with": ["elemental S"]}, "opposite_growth": {"chemical_potentials_from_elements_at_0_K_eV": {"S": -1.48, "Mo": 0.0}, "in_equilibrium_with": ["elemental Mo"], "adds_to_formation_energy_eV": 4.44}, "unpaired_electrons": {"0": 0, "-1": 1}, "capture_of_a_carrier": {"charge_before": -1, "captures": "hole", "zero_phonon_line_eV": 0.81, "relaxation_energy_eV": 0.03, "mean_phonon_energy_meV": null, "huang_rhys_factor": null, "classical_barrier_to_nonradiative_capture_eV": null, "emission_peak_if_radiative_eV": 0.78, "emission_width_at_300_K_eV": 0.09}}, "structure": {"cell": {"a": 3.176, "c": 12.514}, "sites": [["Mo", "2b", 0, 0, 0.25], ["S", "4f", "1/3", "2/3", 0.1258]], "relaxed_in": "r²SCAN+rVV10", "starting_structure": "a calculated one from the Materials Project"}, "ground_state": {"method": "r²SCAN+rVV10", "program": "our DFT code", "energy_above_hull_meV_per_atom": 5, "magnetic_order": "none"}, "notes_on_the_results": {"notes": ["The perfect crystal gains by a distortion that a defect or a carrier set off in another calculation, so it is probably unstable at 0 K, and these numbers are for the undistorted form.", "Aligned by the mean electrostatic potential, HSE06's valence-band top lies 0.28 eV below r²SCAN+rVV10's, and its conduction-band bottom 0.11 eV above r²SCAN+rVV10's, whose gap is 1.05 eV with the supercell's settings. Unless it is said below, a deep level stays put while those edges move, so its depth changes by that edge's shift.", "With r²SCAN+rVV10, VASP also relaxed the states that are stable or nearly so in a larger supercell, of 114 atoms whose images lie 13.8 Å apart, and corrected them likewise. That changed their energies by +0.05 eV at +1, +0.03 eV at 0, +0.03 eV at −1 and +0.04 eV at −2. The results include those changes, while the structures, the relaxation that follows a capture and any other state's energy are the first cell's. Counting from the valence-band top, the first cell alone gave (0/−1) at 0.81 eV; (−1/−2) at 1.44 eV.", "No positive state was found to be stable in the gap (though the crossing (+1/0) lies only 0.31 eV inside the valence band).", "At a charge of 0, it has 4 S at 2.29 Å and 2 Mo at 2.60 Å, where Mo had 6 S at 2.40 Å, and lies 0.7 Å off the site. At a charge of −1, with one unpaired electron and 73% of the atoms' spin on two Mo, it has 4 S at 2.30 Å and 2 Mo at 2.60 Å, where Mo had 6 S at 2.40 Å, and lies 0.8 Å off the site.", "At a charge of −1 the defect can capture a hole from the valence-band top, which frees 0.81 eV. The atoms then move, by 0.7 amu^½ Å in mass-weighted distance, and give 0.03 eV to phonons, so the emission peaks at 0.78 eV. They relax too little within the cell for the phonons' energy to be told from noise, but by a classical estimate the band is 0.09 eV wide at half its height at 300 K. As it came, that energy is 44 meV, for a Huang–Rhys factor of 0.6, which is only for information. The two states' parabolas cross 5.9 eV up, which is the classical barrier to capture without light. Any error in HSE06's gap passes into these energies. With so little relaxation the barrier can't be told from noise either. In our tests in GaN, this method's emission peaks were 0.15 to 0.9 eV too low.", "With the Fermi level at the valence-band top, the formation energy is 5.18 eV at a charge of +2. By these runs that charge is never stable, and in a larger cell the defect may not keep it.", "At a charge of +1, where it isn't stable, the last carriers may be the band's own, which only so small a cell holds near the defect. Only the nearest neighbours are listed, so longer bonds may be left out.", "The remaining notes are on the crystal's structure and ground state.", "The crystal lies 5 meV per atom above another structure of this formula, a measured one (COD 1531960) in space group P6_3/mmc too but with its atoms arranged differently.", "At its size, the gap in r²SCAN+rVV10 is typically 20 to 40% too narrow, by our tests, and can be under half the real one."]}, "run_times": {"this_property": ["Our DFT code, r²SCAN single point, 2 runs (6 atoms): 3 s (98 k-points) and 3 s (432 k-points) on 4 vCPUs.", "Our DFT code, r²SCAN single point with band energies, 4 runs (6 atoms): from 3 s (98 k-points, bands at 6 k-points) to 6 s (243 k-points, bands at 4 k-points) on 4 vCPUs, summing to 18 s.", "Our DFT code, HSE06 single point with band energies (6 atoms, 243 k-points, bands at 3 k-points): 27 s on 16 vCPUs (AMD EPYC).", "Our DFT code, r²SCAN DFPT Γ-point phonons, permittivity and Born charges with their ground state (6 atoms, 243 k-points, 243-point k-mesh for the density and further k-points of its own for the field's response): 13 s on 16 vCPUs (AMD EPYC).", "pydefect, finite-size charge corrections, 21 runs: 2 to 4 s each on 4 vCPUs, summing to 69 s.", "Its runs, timed or not, include those on the perfect crystal, and any on an element, but not those behind its hull of competing phases."]}}